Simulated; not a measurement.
{"formula": "Ti4V3Co5", "space_group": "Amm2", "property": "electric field gradients and quadrupole couplings", "method": {"name": "r²SCAN", "program": "dft", "known_error": "In our tests on 74 crystals, none a known magnet or with a U, 83 quadrupole couplings lay typically 10% from the measured ones, but small ones can be far off, and in four salts with nearly degenerate d orbitals Fe's Mössbauer splittings were mostly 1.6 to 3 times too large."}, "notes": ["The gradients are for atoms at rest. Vzz is the tensor's principal value of largest size. A coupling is the size of eQVzz/h, for the isotope's tabulated quadrupole moment Q (Stone, IAEA, INDC(NDS)-0833, 2021). A site's number counts its element's sites in the structure's order.", "The gradients are those of the magnetic state, whose order, uneven filling of the orbitals or slight distortion can give a site a gradient or an asymmetry that the structure's symmetry forbids. Where it makes a site's atoms differ, the largest is given. An NQR line leaves out the hyperfine field of that order, which would split it.", "The remaining notes are on the crystal's structure and ground state.", "r²SCAN puts the magnetic metals Cr, Fe and Co too low in energy beside many of their compounds, so one that has been made can seem unstable, most of all where that element is among its competing phases."], "caution": "The crystal's structure or ground state is in some doubt; see the notes after the results.", "structure": {"cell": {"a": 7.585, "b": 4.892, "c": 8.339}, "sites": [["Ti", "4c", 0.1942, 0, 0], ["Ti", "4c", 0.3238, 0, 0.3347], ["V", "2a", 0, 0, 0.4657], ["V", "4c", 0.2567, 0, 0.6671], ["Co", "2b", 0.5, 0, 0.8375], ["Co", "4d", 0, 0.2473, 0.2346], ["Co", "4e", 0.5, 0.2404, 0.0796]], "relaxed_in": "r²SCAN", "starting_structure": "a guess, made by putting other elements into another crystal's structure, and relaxing or resizing it with learned potentials"}, "values": {"sites": {"Ti1": {"Vzz_1e21_V_per_m2": 1.76, "asymmetry": 0.1, "isotope": "49Ti", "quadrupole_coupling_size_MHz": 10.5, "highest_NQR_line_MHz": 2.25}, "Ti2": {"Vzz_1e21_V_per_m2": -0.75, "asymmetry": 0.2, "isotope": "49Ti", "quadrupole_coupling_size_MHz": 4.48, "highest_NQR_line_MHz": 0.957}, "V1": {"Vzz_1e21_V_per_m2": 0.66, "asymmetry": 0.46, "Vzz_axis": "along b", "isotope": "51V", "quadrupole_coupling_size_MHz": 0.834, "highest_NQR_line_MHz": 0.175}, "V2": {"Vzz_1e21_V_per_m2": -2.67, "asymmetry": 0.23, "Vzz_axis": "along a", "isotope": "51V", "quadrupole_coupling_size_MHz": 3.36, "highest_NQR_line_MHz": 0.716}, "Co1": {"Vzz_1e21_V_per_m2": -0.68, "asymmetry": 0.51, "isotope": "59Co", "quadrupole_coupling_size_MHz": 6.9, "highest_NQR_line_MHz": 1.44}, "Co2": {"Vzz_1e21_V_per_m2": 1.98, "asymmetry": 0.18, "isotope": "59Co", "quadrupole_coupling_size_MHz": 20.1, "highest_NQR_line_MHz": 4.29}, "Co3": {"Vzz_1e21_V_per_m2": -1.34, "asymmetry": 0.27, "isotope": "59Co", "quadrupole_coupling_size_MHz": 13.6, "highest_NQR_line_MHz": 2.9}}}, "ground_state": {"method": "r²SCAN", "program": "dft", "energy_above_hull_meV_per_atom": 103, "magnetic_order": "antiferromagnetic", "kind_of_order_is_decided_in_this_method": false}, "notes_on_the_results": {"notes": ["By Löwdin's projections, V1's d orbitals hold 4.05 electrons, and dxy + dx²−y² − (dxz + dyz)/2 − dz² is +0.08, with z along the axis of Vzz; V2's d orbitals hold 4.07 electrons, and dxy + dx²−y² − (dxz + dyz)/2 − dz² is −0.04, with z along the axis of Vzz. These counts move charge from anions to cations, so they compare only between sites with like neighbours, and to about 0.03 electron. A positive imbalance makes Vzz more positive, but uneven p orbitals, which aren't counted, often outweigh it.", "At Ti1, Ti2, Co1, Co2 and Co3, a coarser mesh of k-points may change the gradient by up to a quarter, or by 0.04 × 10²¹ V/m² where it is small.", "The remaining notes are on the crystal's structure and ground state.", "The magnetic order is undecided, since the lowest states are too close to rank with confidence. DFT often gives a metal weak moments that the real one lacks, so this one's may not be real."]}, "run_times": {"this_property": ["r²SCAN single point with electric field gradients, 2 runs (24 atoms, spin-polarised): 4.7 min (300 k-points) and 8.5 min (616 k-points) on 16 vCPUs (AMD EPYC).", "r²SCAN single point (24 atoms, 300 k-points, spin-polarised): 3.4 min on 16 vCPUs (AMD EPYC).", "Together these used 4.4 vCPU-hours."]}}